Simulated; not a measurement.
{"material": "amorphous Hf₈₈Zr₁₂ oxide", "family": "amorphous high-κ oxides", "design": {"base": "Hf", "second": "Zr", "second_percent": 12, "third": null, "third_percent": 0, "fourth": null, "fourth_percent": 0, "nitrogen": 0}, "nominal_atomic_percent": {"Hf": 29.33, "O": 66.67, "Zr": 4.0}, "method": "One cell of this glass, which learned potentials quenched from the melt and DFT then relaxed. One cell's values scatter about the glass's. Springs kept the hot anions from pairing. So fast a quench leaves more disorder than a real glass has, and the composition may really crystallise or unmix. VASP then calculated the cells in r²SCAN+rVV10 at one k-point, without spin. A cell counts as relaxed if no force is over 0.15 eV/Å. A learned potential proposes how the ions follow a strain or a field, and directions in which it slides are pinned. That can leave one cell's modulus a fifth too high. The moduli are Voigt's averages, an upper bound. Neighbours are counted within 1.32 times the cation's usual distance to its three nearest anions, and their means are over the cations. The mean bond length averages each kind of bond's median. The formation energy is from the elements' crystals and molecules, whose runs had their own cutoff and k-meshes, with no correction. The electrons' responses are plain r²SCAN's. The spectrum is of independent electrons on a finer mesh, with the empty bands raised by HSE06's shift. Tauc's line is fitted where α is 30,000 to 200,000 per cm, and no gap is given where it ends well below the cells' lowest transitions. The index is at 633 nm, from ε∞ in a finite field, with that spectrum's dispersion.", "check_against_measurements": {"summary": "Against measurements on dense films and bulk glasses of oxides and oxynitrides, this method's mean error, and its root-mean-square error in a change, were: density 1% low and 5% (45 cases); Young's modulus 18% low and 21% (29 cases); index 1% high and 3% (34 cases); dielectric constant κ 3% low and 37% (76 cases); Tauc gap 13% low and 23% (31 cases, and 1 with no value). Over amorphous materials of all sorts, they were 1% high and 2% for 50 bond lengths, and 1% high and 13% for 53 coordination numbers. No formation energy or thermal conductivity was compared.", "properties": {"density": {"bar": "met", "least_change_taken_as_resolved": "12%"}, "Young's modulus": {"bar": "missed, with an error in a change of 21% (23% among films), against a bar of 11% and 64% for predicting no change", "least_change_taken_as_resolved": "26%"}, "refractive index": {"bar": "missed, with an error in a change of 4.1% among films, against a bar of 3.5% and 19% for predicting no change", "least_change_taken_as_resolved": "7%"}, "dielectric constant κ": {"bar": "missed, with an error in a change of 37% (45% among films), against a bar of 15% and 90% for predicting no change", "least_change_taken_as_resolved": "57%"}, "Tauc gap": {"bar": "missed, with an error in a change of 23%, against a bar of 9% and 39% for predicting no change", "least_change_taken_as_resolved": "26%"}, "mean bond length": {"bar": "missed, with an error in a change of 2.7% among films, against a bar of 2% and 22% for predicting no change", "least_change_taken_as_resolved": "4%"}, "mean coordination number": {"bar": "missed, with an error in a change of 13% (15% among films), against a bar of 10% and 69% for predicting no change", "least_change_taken_as_resolved": "17%"}}}, "atoms_in_the_cell": {"Hf": 29, "O": 66, "Zr": 4}, "density_g_per_cm3": 8.848, "youngs_modulus_gpa": 164.072, "mean_coordination": 6.273, "mean_bond_length_angstrom": 2.1, "formation_energy_ev_per_atom": -3.721, "bulk_modulus_gpa": 148.244, "shear_modulus_gpa": 62.359, "failures": [], "structure_from_the_learned_potential": {"cubic_cell_side_angstrom": 10.756, "positions_angstrom": {"Hf": [[2.156, 5.815, 0.417], [3.836, 2.661, 0.922], [9.293, 3.564, 0.231], [5.063, 6.972, 9.93], [7.456, 8.322, 2.36], [1.339, 3.61, 3.168], [2.035, 0.105, 10.174], [4.689, 7.728, 4.827], [1.865, 6.371, 4.329], [0.778, 3.329, 8.45], [6.891, 5.6, 5.21], [10.293, 6.25, 9.244], [7.827, 9.252, 5.833], [9.518, 3.987, 6.003], [10.153, 9.192, 8.157], [6.291, 5.37, 1.857], [4.533, 3.834, 4.054], [4.035, 5.17, 7.425], [3.724, 2.049, 8.073], [4.234, 8.801, 1.901], [9.487, 5.651, 2.923], [10.662, 8.862, 4.56], [7.074, 0.77, 1.021], [2.102, 0.352, 2.73], [10.127, 8.758, 0.7], [6.891, 4.533, 8.812], [5.212, 10.316, 9.382], [7.179, 1.97, 4.802], [4.477, 0.225, 5.406]], "O": [[3.26, 6.671, 8.757], [0.014, 10.087, 2.364], [3.097, 4.146, 10.584], [3.893, 10.544, 3.433], [5.685, 6.065, 8.183], [8.552, 10.338, 7.624], [9.289, 8.044, 9.595], [0.582, 7.087, 0.137], [5.174, 5.964, 3.909], [0.283, 4.73, 4.45], [0.11, 2.505, 6.643], [3.362, 6.617, 6.087], [9.953, 2.287, 9.296], [0.465, 4.578, 10.117], [3.982, 1.254, 9.997], [9.096, 7.266, 1.601], [5.189, 4.568, 5.937], [0.148, 7.18, 3.417], [0.185, 10.055, 9.995], [8.119, 4.573, 1.576], [8.67, 5.18, 9.706], [7.982, 2.322, 6.716], [7.796, 4.824, 6.953], [5.136, 2.059, 4.827], [9.811, 0.046, 5.037], [5.097, 3.489, 8.376], [1.286, 7.791, 5.636], [2.918, 1.318, 6.177], [3.184, 9.567, 9.054], [5.884, 8.525, 9.137], [1.532, 10.159, 4.5], [0.739, 1.719, 3.687], [6.558, 0.024, 5.492], [5.719, 8.773, 3.415], [8.319, 9.706, 1.159], [3.949, 9.143, 6.136], [1.942, 5.43, 2.309], [1.028, 10.033, 7.237], [7.48, 6.421, 3.228], [5.013, 0.572, 7.59], [3.54, 7.26, 0.593], [7.039, 0.408, 9.737], [9.583, 8.373, 6.337], [5.433, 10.067, 0.794], [2.707, 4.467, 4.574], [1.955, 1.516, 0.935], [6.03, 5.286, 10.57], [3.178, 7.728, 3.446], [0.702, 7.575, 8.19], [6.586, 7.624, 5.788], [4.642, 4.279, 2.054], [5.946, 7.391, 1.223], [10.534, 4.923, 7.571], [8.976, 1.72, 1.168], [6.713, 3.869, 3.99], [2.582, 3.797, 7.635], [8.544, 8.858, 4.0], [1.802, 1.564, 8.741], [7.53, 0.814, 3.138], [2.553, 9.785, 1.204], [8.886, 5.531, 4.869], [10.5, 4.007, 1.931], [9.084, 2.649, 4.344], [3.124, 2.454, 2.904], [7.556, 2.892, 9.815], [5.711, 2.095, 1.22]], "Zr": [[2.472, 8.19, 7.405], [0.934, 0.786, 5.906], [8.288, 1.459, 8.489], [9.579, 1.012, 3.079]]}}, "structure_relaxed_by_dft": {"cubic_cell_side_angstrom": 10.738, "positions_angstrom": {"Hf": [[2.149, 5.805, 0.401], [3.822, 2.66, 0.916], [9.289, 3.554, 0.227], [5.062, 6.95, 9.926], [7.44, 8.298, 2.357], [1.338, 3.601, 3.164], [2.028, 0.101, 10.16], [4.684, 7.715, 4.826], [1.863, 6.359, 4.312], [0.789, 3.329, 8.433], [6.882, 5.598, 5.202], [10.269, 6.246, 9.23], [7.825, 9.245, 5.827], [9.502, 3.995, 5.999], [10.137, 9.176, 8.153], [6.282, 5.336, 1.874], [4.516, 3.831, 4.046], [4.029, 5.164, 7.417], [3.719, 2.045, 8.06], [4.222, 8.777, 1.9], [9.47, 5.633, 2.911], [10.642, 8.84, 4.559], [7.062, 0.768, 1.021], [2.102, 0.349, 2.731], [10.112, 8.747, 0.713], [6.876, 4.521, 8.808], [5.209, 10.299, 9.376], [7.159, 1.978, 4.783], [4.483, 0.228, 5.405]], "O": [[3.246, 6.638, 8.764], [0.02, 10.069, 2.36], [3.085, 4.124, 10.533], [3.89, 10.531, 3.434], [5.684, 6.056, 8.175], [8.541, 10.326, 7.609], [9.264, 8.025, 9.583], [0.582, 7.085, 0.144], [5.166, 5.952, 3.898], [0.278, 4.728, 4.434], [0.103, 2.504, 6.636], [3.362, 6.609, 6.08], [9.944, 2.297, 9.283], [0.487, 4.592, 10.095], [3.971, 1.242, 9.982], [9.075, 7.246, 1.593], [5.182, 4.566, 5.921], [0.142, 7.166, 3.406], [0.176, 10.037, 9.981], [8.115, 4.556, 1.57], [8.657, 5.157, 9.692], [7.964, 2.326, 6.697], [7.784, 4.821, 6.939], [5.122, 2.065, 4.833], [9.782, 0.035, 5.033], [5.097, 3.48, 8.351], [1.285, 7.777, 5.628], [2.917, 1.315, 6.167], [3.175, 9.55, 9.032], [5.872, 8.506, 9.124], [1.53, 10.14, 4.496], [0.733, 1.713, 3.69], [6.556, 0.033, 5.477], [5.701, 8.762, 3.41], [8.306, 9.691, 1.163], [3.942, 9.131, 6.125], [1.937, 5.422, 2.295], [1.021, 10.017, 7.224], [7.471, 6.408, 3.22], [5.015, 0.569, 7.577], [3.53, 7.256, 0.593], [7.034, 0.4, 9.72], [9.568, 8.354, 6.331], [5.427, 10.053, 0.792], [2.694, 4.468, 4.568], [1.949, 1.522, 0.936], [6.022, 5.259, 10.565], [3.174, 7.719, 3.438], [0.701, 7.562, 8.178], [6.577, 7.611, 5.773], [4.6, 4.285, 2.043], [5.928, 7.364, 1.23], [10.51, 4.921, 7.562], [8.966, 1.71, 1.16], [6.689, 3.871, 3.944], [2.582, 3.781, 7.598], [8.526, 8.836, 3.995], [1.793, 1.558, 8.721], [7.513, 0.814, 3.129], [2.548, 9.772, 1.197], [8.868, 5.523, 4.854], [10.498, 3.993, 1.909], [9.067, 2.65, 4.328], [3.115, 2.447, 2.908], [7.541, 2.875, 9.805], [5.697, 2.1, 1.222]], "Zr": [[2.47, 8.178, 7.395], [0.934, 0.792, 5.899], [8.275, 1.46, 8.472], [9.562, 1.017, 3.065]]}}, "run_times": ["melt and quench on the learned potential PET-MAD-S 1.6 (with VASP's single points, to correct its pressure), 6 runs (99 atoms): 6,258 to 8,771 s each on 4 vCPUs (AMD EPYC, Intel Xeon).", "r²SCAN+rVV10 relaxation in VASP, 6 runs (99 atoms): 244 to 940 s each on 16 vCPUs (AMD EPYC, Intel Xeon).", "r²SCAN response to a field in VASP, 4 runs (99 atoms): 921 to 1,448 s each on 16 vCPUs (AMD EPYC, Intel Xeon).", "r²SCAN+rVV10 force constants in VASP, 4 runs (99 atoms): 488 to 1,059 s each on 16 vCPUs (AMD EPYC, Intel Xeon).", "r²SCAN+rVV10 elastic constants in VASP, 6 runs (99 atoms): 824 to 1,173 s each on 16 vCPUs (AMD EPYC, Intel Xeon).", "HSE06 levels in VASP, 4 runs (99 atoms): 226 to 416 s each on 16 vCPUs (AMD EPYC, Intel Xeon).", "r²SCAN optical spectrum in VASP, 4 runs (99 atoms): 561 to 860 s each on 16 vCPUs (AMD EPYC, Intel Xeon)."]}